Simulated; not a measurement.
{"series": "HfO2 with n La on cation sites, n Gd on cation sites and n anion vacancies, in a cell of 32 formula units, stress-free", "what_changes": "the number n", "about": "These values are gathered from the members' own records, and the series may have further members that aren't given here. A pair of members is compared in the methods that have both. The methods disagree on it if two put it in opposite orders, each by more than any stated margin, and it's otherwise too close to tell if one is within that margin. Signs are counted likewise. A percentage is null where the mean size is within the margin. Agreement between methods doesn't show that they're right.", "quantities": [{"quantity": "the monoclinic (P2₁/c) phase's energy over the polar phase's, in meV per formula unit"}, {"quantity": "the tetragonal (P4₂/nmc) phase's energy over the polar phase's, in meV per formula unit"}, {"quantity": "the polar phase's gap, in eV", "methods_and_checks": ["DFT, from structures that the learned potential PET-MAD proposed. Each semilocal functional has its own relaxations, and any other method is a single point on those of r²SCAN+rVV10. The gap counts a defect's level. The nearest checks against measurements follow. The HSE06 gap, against a film of Hf0.5Zr0.5O2: 6% too high on 1 value (mark 10%). This met our marks."], "agreement": {"margin": 0.03, "all methods": {"on_each_pair's_order": {"agree": 3, "disagree": 0}}, "r²SCAN against r²SCAN+rVV10": {"on_each_pair's_order": {"agree": 3, "disagree": 0}, "mean_difference": 0.02, "mean_absolute_difference_as_percent_of_the_mean_size": 0.5}, "PBEsol against r²SCAN+rVV10": {"on_each_pair's_order": {"agree": 3, "disagree": 0}, "mean_difference": -0.53, "mean_absolute_difference_as_percent_of_the_mean_size": 12.0}, "LDA against r²SCAN+rVV10": {"on_each_pair's_order": {"agree": 3, "disagree": 0}, "mean_difference": -0.55, "mean_absolute_difference_as_percent_of_the_mean_size": 12.4}, "HSE06 against r²SCAN+rVV10": {"on_each_pair's_order": {"agree": 3, "disagree": 0}, "mean_difference": 1.11, "mean_absolute_difference_as_percent_of_the_mean_size": 25.1}}}, {"quantity": "the barrier to uniform reversal by the tetragonal structure, in meV per formula unit"}, {"quantity": "the barrier to uniform reversal across the cation planes, in meV per formula unit"}, {"quantity": "the barrier on the lowest free path found, in meV per formula unit"}, {"quantity": "the polarisation that reverses by the tetragonal structure, in μC/cm²", "methods_and_checks": ["DFT, from structures that the learned potential PET-MAD proposed. Each semilocal functional has its own relaxations, and any other method is a single point on those of r²SCAN+rVV10. The nearest checks against measurements follow, for r²SCAN+rVV10. The polarisation by the tetragonal route, against spontaneous ones inferred from Y-doped HfO2 films: 12% off on 3 values (mark 20%). This met our marks. That polarisation, against √3 times the remanent one of (111) HfO2 films with Ce, Y or Zr: 2.1 times as large on 5 values (mark 20%); the changes are 46% off; 2 of 2 go the right way. This missed our marks. A remanent value counts only the part of a film that is polar and switches."], "agreement": {"margin": 0.3, "all methods": {"on_each_pair's_order": {"agree": 3, "disagree": 0}}, "r²SCAN against r²SCAN+rVV10": {"on_each_pair's_order": {"agree": 3, "disagree": 0}, "mean_difference": -1.47, "mean_absolute_difference_as_percent_of_the_mean_size": 3.1}, "PBEsol against r²SCAN+rVV10": {"on_each_pair's_order": {"agree": 3, "disagree": 0}, "mean_difference": 0.133, "mean_absolute_difference_as_percent_of_the_mean_size": 0.6}, "LDA against r²SCAN+rVV10": {"on_each_pair's_order": {"agree": 3, "disagree": 0}, "mean_difference": 1.8, "mean_absolute_difference_as_percent_of_the_mean_size": 3.9}}}, {"quantity": "the polarisation that reverses across the cation planes, in μC/cm²", "methods_and_checks": ["DFT, from structures that the learned potential PET-MAD proposed. Each semilocal functional has its own relaxations, and any other method is a single point on those of r²SCAN+rVV10. The nearest checks against measurements follow, for r²SCAN+rVV10. The polarisation by the tetragonal route, against spontaneous ones inferred from Y-doped HfO2 films: 12% off on 3 values (mark 20%). This met our marks. That polarisation, against √3 times the remanent one of (111) HfO2 films with Ce, Y or Zr: 2.1 times as large on 5 values (mark 20%); the changes are 46% off; 2 of 2 go the right way. This missed our marks. A remanent value counts only the part of a film that is polar and switches."], "agreement": {"margin": 0.3, "all methods": {"on_each_pair's_order": {"agree": 3, "disagree": 0}}, "r²SCAN against r²SCAN+rVV10": {"on_each_pair's_order": {"agree": 3, "disagree": 0}, "mean_difference": 1.0, "mean_absolute_difference_as_percent_of_the_mean_size": 1.5}, "PBEsol against r²SCAN+rVV10": {"on_each_pair's_order": {"agree": 3, "disagree": 0}, "mean_difference": -0.0333, "mean_absolute_difference_as_percent_of_the_mean_size": 0.4}, "LDA against r²SCAN+rVV10": {"on_each_pair's_order": {"agree": 3, "disagree": 0}, "mean_difference": 0.2, "mean_absolute_difference_as_percent_of_the_mean_size": 1.2}}}]}